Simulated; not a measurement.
{"material": "amorphous La₅₅Hf₂₇Zr₁₈ oxide", "family": "amorphous high-κ oxides", "design": {"base": "La", "second": "Hf", "second_percent": 27, "third": "Zr", "third_percent": 18, "fourth": null, "fourth_percent": 0, "nitrogen": 0}, "nominal_atomic_percent": {"Hf": 9.91, "La": 20.18, "O": 63.3, "Zr": 6.61}, "method": "One cell of this glass, which learned potentials quenched from the melt and DFT then relaxed. One cell's values scatter about the glass's. Springs kept the hot anions from pairing. So fast a quench leaves more disorder than a real glass has, and the composition may really crystallise or unmix. VASP then calculated the cells in r²SCAN+rVV10 at one k-point, without spin. A cell counts as relaxed if no force is over 0.15 eV/Å. A learned potential proposes how the ions follow a strain or a field, and directions in which it slides are pinned. That can leave one cell's modulus a fifth too high. The moduli are Voigt's averages, an upper bound. Neighbours are counted within 1.32 times the cation's usual distance to its three nearest anions, and their means are over the cations. The mean bond length averages each kind of bond's median. The formation energy is from the elements' crystals and molecules, whose runs had their own cutoff and k-meshes, with no correction. The electrons' responses are plain r²SCAN's. The spectrum is of independent electrons on a finer mesh, with the empty bands raised by HSE06's shift. Tauc's line is fitted where α is 30,000 to 200,000 per cm, and no gap is given where it ends well below the cells' lowest transitions. The index is at 633 nm, from ε∞ in a finite field, with that spectrum's dispersion.", "check_against_measurements": {"summary": "Against measurements on dense films and bulk glasses of oxides and oxynitrides, this method's mean error, and its root-mean-square error in a change, were: density 1% low and 5% (45 cases); Young's modulus 18% low and 21% (29 cases); index 1% high and 3% (34 cases); dielectric constant κ 3% low and 37% (76 cases); Tauc gap 13% low and 23% (31 cases, and 1 with no value). Over amorphous materials of all sorts, they were 1% high and 2% for 50 bond lengths, and 1% high and 13% for 53 coordination numbers. No formation energy or thermal conductivity was compared.", "properties": {"density": {"bar": "met", "least_change_taken_as_resolved": "12%"}, "Young's modulus": {"bar": "missed, with an error in a change of 21% (23% among films), against a bar of 11% and 64% for predicting no change", "least_change_taken_as_resolved": "26%"}, "refractive index": {"bar": "missed, with an error in a change of 4.1% among films, against a bar of 3.5% and 19% for predicting no change", "least_change_taken_as_resolved": "7%"}, "dielectric constant κ": {"bar": "missed, with an error in a change of 37% (45% among films), against a bar of 15% and 90% for predicting no change", "least_change_taken_as_resolved": "57%"}, "Tauc gap": {"bar": "missed, with an error in a change of 23%, against a bar of 9% and 39% for predicting no change", "least_change_taken_as_resolved": "26%"}, "mean bond length": {"bar": "missed, with an error in a change of 2.7% among films, against a bar of 2% and 22% for predicting no change", "least_change_taken_as_resolved": "4%"}, "mean coordination number": {"bar": "missed, with an error in a change of 13% (15% among films), against a bar of 10% and 69% for predicting no change", "least_change_taken_as_resolved": "17%"}}}, "known_limit": "In the comparison with measurements, five of nine films with much La or Zr had a calculated κ of 1.6 to 1.8 times the measured one, though two of LaLuO₃ had a third too little. So a rise in κ that comes from adding either may not be real.", "atoms_in_the_cell": {"Hf": 9, "La": 20, "O": 62, "Zr": 7}, "density_g_per_cm3": 6.908, "youngs_modulus_gpa": 103.005, "mean_coordination": 6.583, "mean_bond_length_angstrom": 2.326, "formation_energy_ev_per_atom": -3.759, "bulk_modulus_gpa": 100.366, "shear_modulus_gpa": 38.754, "failures": [], "structure_from_the_learned_potential": {"cubic_cell_side_angstrom": 11.302, "positions_angstrom": {"Hf": [[6.464, 3.797, 0.632], [3.561, 5.593, 0.17], [8.792, 9.411, 0.351], [8.498, 1.094, 5.951], [2.165, 6.717, 3.003], [11.1, 2.636, 3.618], [1.113, 10.797, 10.143], [10.223, 6.422, 3.924], [8.999, 10.832, 8.7]], "La": [[9.509, 5.348, 0.766], [8.047, 8.591, 5.8], [4.293, 9.06, 5.06], [10.374, 2.827, 8.702], [1.298, 3.171, 0.286], [6.157, 10.933, 2.647], [4.258, 10.767, 8.442], [3.437, 3.32, 8.625], [0.58, 8.803, 5.592], [0.796, 5.027, 6.5], [2.056, 11.116, 3.025], [10.322, 7.563, 8.828], [3.89, 3.138, 2.944], [6.343, 6.929, 2.567], [2.792, 7.286, 8.688], [4.817, 5.492, 6.052], [9.553, 1.595, 0.557], [6.36, 7.341, 10.126], [7.732, 3.721, 3.853], [1.251, 0.826, 6.525]], "O": [[1.156, 2.96, 7.666], [7.193, 3.596, 10.065], [6.806, 1.881, 5.117], [0.95, 6.487, 4.613], [1.897, 10.018, 0.643], [7.13, 5.734, 0.415], [8.648, 1.321, 9.685], [7.187, 8.575, 1.08], [10.103, 0.78, 7.266], [7.116, 5.399, 5.466], [8.402, 3.101, 7.158], [0.876, 8.453, 10.142], [4.809, 7.187, 0.816], [2.614, 4.92, 1.97], [2.856, 0.689, 10.114], [7.894, 9.46, 9.774], [4.331, 3.624, 0.083], [2.947, 5.19, 7.363], [8.398, 11.058, 1.673], [4.335, 0.841, 3.898], [7.794, 6.676, 8.177], [8.338, 10.741, 4.778], [2.047, 5.05, 10.31], [2.37, 7.307, 0.911], [3.461, 1.392, 7.213], [0.839, 7.262, 7.404], [2.365, 10.275, 5.364], [10.449, 9.531, 1.668], [1.536, 2.158, 4.374], [5.529, 3.282, 7.512], [8.23, 3.338, 1.518], [9.835, 7.645, 11.232], [11.097, 3.593, 1.936], [1.684, 10.442, 8.27], [4.566, 5.924, 9.726], [8.575, 5.91, 2.959], [9.674, 9.33, 7.417], [10.275, 10.421, 10.28], [5.195, 10.833, 6.311], [7.44, 0.385, 7.58], [9.566, 6.65, 5.903], [2.8, 1.592, 1.47], [5.339, 1.386, 9.566], [1.539, 8.648, 3.074], [11.029, 0.882, 2.382], [10.404, 4.391, 4.579], [4.192, 9.536, 2.612], [10.411, 3.74, 10.765], [11.268, 10.918, 4.687], [4.336, 7.764, 6.997], [4.255, 3.431, 5.116], [6.49, 8.705, 4.14], [5.854, 4.511, 2.54], [9.88, 8.526, 4.154], [3.892, 6.696, 4.024], [4.984, 10.748, 0.51], [11.284, 6.577, 2.101], [9.359, 1.875, 4.268], [0.299, 1.349, 10.419], [4.226, 8.841, 9.964], [5.818, 1.898, 1.475], [10.261, 5.139, 8.042]], "Zr": [[9.864, 10.629, 3.34], [8.474, 5.27, 6.994], [4.885, 1.518, 5.728], [0.491, 8.256, 0.859], [4.348, 1.269, 0.113], [3.79, 9.018, 0.685], [6.905, 2.292, 8.637]]}}, "structure_relaxed_by_dft": {"cubic_cell_side_angstrom": 11.308, "positions_angstrom": {"Hf": [[6.48, 3.797, 0.658], [3.572, 5.577, 0.172], [8.808, 9.412, 0.341], [8.494, 1.097, 5.952], [2.163, 6.712, 2.99], [11.11, 2.647, 3.607], [1.115, 10.805, 10.144], [10.242, 6.433, 3.931], [9.008, 10.837, 8.694]], "La": [[9.526, 5.338, 0.783], [8.059, 8.579, 5.807], [4.306, 9.07, 5.051], [10.366, 2.832, 8.707], [1.292, 3.149, 0.279], [6.172, 10.943, 2.619], [4.237, 10.767, 8.428], [3.437, 3.319, 8.616], [0.565, 8.817, 5.636], [0.779, 5.05, 6.511], [2.046, 11.124, 3.027], [10.312, 7.58, 8.841], [3.898, 3.137, 2.946], [6.344, 6.932, 2.569], [2.797, 7.29, 8.708], [4.802, 5.514, 6.045], [9.535, 1.598, 0.554], [6.36, 7.369, 10.139], [7.744, 3.745, 3.89], [1.249, 0.842, 6.514]], "O": [[1.135, 2.971, 7.655], [7.213, 3.546, 10.104], [6.811, 1.865, 5.087], [0.963, 6.509, 4.617], [1.898, 10.027, 0.637], [7.136, 5.722, 0.407], [8.655, 1.309, 9.685], [7.185, 8.589, 1.062], [10.111, 0.779, 7.268], [7.109, 5.431, 5.484], [8.393, 3.106, 7.148], [0.886, 8.466, 10.143], [4.803, 7.169, 0.824], [2.626, 4.915, 1.968], [2.833, 0.739, 10.114], [7.913, 9.446, 9.764], [4.358, 3.619, 0.086], [2.938, 5.201, 7.36], [8.402, 11.052, 1.668], [4.322, 0.82, 3.906], [7.775, 6.718, 8.179], [8.35, 10.746, 4.778], [2.059, 5.004, 10.317], [2.372, 7.292, 0.875], [3.457, 1.395, 7.197], [0.831, 7.27, 7.421], [2.365, 10.273, 5.367], [10.458, 9.536, 1.672], [1.536, 2.177, 4.374], [5.542, 3.291, 7.529], [8.239, 3.326, 1.556], [9.843, 7.64, 11.24], [11.12, 3.625, 1.933], [1.686, 10.452, 8.266], [4.557, 5.931, 9.73], [8.583, 5.932, 2.973], [9.707, 9.336, 7.409], [10.281, 10.41, 10.28], [5.21, 10.842, 6.326], [7.447, 0.376, 7.592], [9.571, 6.64, 5.909], [2.802, 1.598, 1.465], [5.329, 1.37, 9.554], [1.561, 8.649, 3.016], [11.022, 0.895, 2.385], [10.422, 4.406, 4.572], [4.229, 9.505, 2.606], [10.381, 3.723, 10.775], [11.283, 10.937, 4.68], [4.324, 7.79, 7.001], [4.273, 3.432, 5.12], [6.498, 8.681, 4.17], [5.867, 4.512, 2.551], [9.909, 8.534, 4.161], [3.89, 6.707, 4.025], [4.97, 10.757, 0.513], [11.299, 6.581, 2.108], [9.387, 1.904, 4.32], [0.271, 1.343, 10.408], [4.238, 8.855, 9.979], [5.821, 1.883, 1.488], [10.239, 5.157, 8.061]], "Zr": [[9.869, 10.624, 3.345], [8.456, 5.284, 7.027], [4.892, 1.515, 5.717], [0.494, 8.259, 0.862], [4.358, 1.273, 0.107], [3.786, 9.012, 0.698], [6.906, 2.277, 8.65]]}}, "run_times": ["melt and quench on the learned potential PET-MAD-S 1.6 (with VASP's single points, to correct its pressure), 6 runs (98 to 101 atoms): 8,328 to 14,614 s each on 4 vCPUs (AMD EPYC).", "r²SCAN+rVV10 relaxation in VASP, 6 runs (98 to 101 atoms): 490 to 8,984 s each on 16 vCPUs (AMD EPYC, Intel Xeon).", "r²SCAN response to a field in VASP, 4 runs (98 to 101 atoms): 2,161 to 4,485 s each on 16 vCPUs (AMD EPYC, Intel Xeon).", "r²SCAN+rVV10 force constants in VASP, 4 runs (98 to 101 atoms): 813 to 2,324 s each on 16 vCPUs (AMD EPYC, Intel Xeon).", "r²SCAN+rVV10 elastic constants in VASP, 6 runs (98 to 101 atoms): 2,057 to 4,675 s each on 16 vCPUs (AMD EPYC, Intel Xeon).", "HSE06 levels in VASP, 4 runs (98 to 101 atoms): 388 to 651 s each on 16 vCPUs (AMD EPYC, Intel Xeon).", "r²SCAN optical spectrum in VASP, 4 runs (98 to 101 atoms): 1,028 to 1,644 s each on 16 vCPUs (AMD EPYC).", "r²SCAN response to a field in VASP (again, by damped steps, as the Born charges had missed their sum rule) (101 atoms): 3,292 s on 16 vCPUs (Intel Xeon)."]}